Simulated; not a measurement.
{"formula": "CoNi7", "space_group": "Fm-3m", "property": "phonon spectrum", "method": {"name": "harmonic phonons by finite displacements in r²SCAN", "program": "The DFT code for the forces and phonopy 4.13 for the interpolation, with our own scripts for the force constants and sums", "known_error": "In our tests on crystals that r²SCAN makes magnetic metals, the highest optical frequency at Γ, without any longitudinal shift, was typically 4% from the measured one and at worst 19% (12 crystals), but it gave a stable ferromagnet (hcp Co) a large imaginary mode in two programs."}, "notes": ["The force constants are from frozen waves at 6 distinct wavevectors, on a superlattice that is at least 13 Å across.", "The electrons are smeared by 0.15 eV, which weakens any anomaly that comes from the Fermi surface.", "The sums over the modes are given whether or not the crystal survives to each temperature, and leave out anharmonicity, thermal expansion, the electrons' part and the spins' part.", "The k-points can move a metal's low modes far: in our tests a denser mesh raised one by half in one metal, and made a large imaginary one real in another.", "An instability that the Fermi surface causes between the calculated wavevectors could be missed, as could a weak one to a uniform strain.", "The Debye temperature is that of a Debye spectrum with the same mean frequency, and can lie far from the usual one, which rests on the sound waves.", "The dispersion's lines are in the reciprocal axes of the conventional cell, and run from Γ up to the wave that doubles the primitive cell. A point with * is interpolated, which is least sure for the lowest branches, and can make a real mode imaginary.", "The remaining notes are on the crystal's structure and ground state.", "r²SCAN puts the magnetic metals Cr, Fe and Co too low in energy beside many of their compounds, so one that has been made can seem unstable, most of all where that element is among its competing phases.", "r²SCAN can give a metal moments that are too large, or that the real one lacks, and can choose the wrong order."], "values": {"has_imaginary_modes": false, "highest_frequency_cm-1": 305, "optical_frequencies_at_gamma_cm-1": [148, 148, 148, 152, 152, 152, 165, 165, 219, 219, 219, 223, 223, 223, 298, 298, 298, 302, 302, 302, 305], "frequencies_at_zone_boundary_cm-1": {"L": [112, 112, 113, 113, 191, 192, 194, 194, 195, 195, 197, 222, 222, 223, 223, 224, 232, 238, 279, 279, 282, 282, 283, 290], "X": [159, 161, 161, 162, 162, 163, 163, 172, 212, 213, 213, 221, 223, 229, 235, 241, 251, 251, 268, 268, 269, 271, 271, 273]}, "dispersion_cm-1": {"(ζ, 0, 0)": {"ζ = 0": [0, 0, 0, 148, 148, 148, 152, 152, 152, 165, 165, 219, 219, 219, 223, 223, 223, 298, 298, 298, 302, 302, 302, 305], "ζ = 1/4*": [48, 48, 68, 150, 150, 153, 157, 160, 160, 165, 173, 217, 217, 221, 225, 226, 226, 295, 295, 295, 298, 298, 299, 301], "ζ = 1/2": [92, 92, 133, 154, 154, 156, 166, 179, 181, 181, 192, 207, 207, 224, 229, 235, 235, 286, 286, 286, 289, 289, 290, 291], "ζ = 3/4*": [130, 130, 158, 159, 159, 170, 189, 189, 189, 202, 203, 203, 212, 224, 233, 245, 245, 268, 275, 275, 277, 277, 277, 279], "ζ = 1": [159, 161, 161, 162, 162, 163, 163, 172, 212, 213, 213, 221, 223, 229, 235, 241, 251, 251, 268, 268, 269, 271, 271, 273]}, "(ζ, ζ, 0)": {"ζ = 0": [0, 0, 0, 148, 148, 148, 152, 152, 152, 165, 165, 219, 219, 219, 223, 223, 223, 298, 298, 298, 302, 302, 302, 305], "ζ = 1/4*": [45, 68, 106, 152, 152, 153, 158, 163, 170, 171, 182, 217, 219, 219, 222, 225, 232, 292, 292, 293, 294, 295, 296, 298], "ζ = 1/2": [92, 130, 158, 159, 161, 163, 188, 190, 193, 205, 206, 210, 215, 220, 220, 225, 248, 272, 272, 273, 280, 280, 282, 285], "ζ = 3/4*": [131, 162, 163, 166, 170, 179, 182, 184, 191, 212, 216, 216, 225, 238, 242, 246, 248, 249, 253, 262, 264, 271, 273, 273], "ζ = 1": [159, 161, 161, 162, 162, 163, 163, 172, 212, 213, 213, 221, 223, 229, 235, 241, 251, 251, 268, 268, 269, 271, 271, 273]}, "(ζ, ζ, ζ)": {"ζ = 0": [0, 0, 0, 148, 148, 148, 152, 152, 152, 165, 165, 219, 219, 219, 223, 223, 223, 298, 298, 298, 302, 302, 302, 305], "ζ = 1/8*": [33, 33, 69, 149, 149, 155, 156, 156, 157, 169, 169, 218, 219, 219, 224, 224, 226, 296, 296, 296, 299, 299, 299, 302], "ζ = 1/4*": [63, 63, 133, 143, 143, 167, 167, 168, 171, 184, 184, 214, 216, 216, 228, 228, 230, 286, 290, 290, 292, 292, 292, 296], "ζ = 3/8*": [90, 90, 130, 130, 180, 180, 181, 186, 189, 204, 204, 206, 208, 208, 229, 230, 230, 266, 283, 283, 285, 285, 285, 292], "ζ = 1/2": [112, 112, 113, 113, 191, 192, 194, 194, 195, 195, 197, 222, 222, 223, 223, 224, 232, 238, 279, 279, 282, 282, 283, 290]}}, "density_of_states": {"bin_width_cm-1": 20, "percent_of_modes": [0, 0, 0, 1, 1, 2, 4, 8, 11, 13, 15, 11, 7, 15, 11, 0]}, "mean_frequency_cm-1": 213, "mean_frequency_by_element_cm-1": {"Co": 214, "Ni": 213}, "debye_temperature_of_the_mean_frequency_K": 409, "widest_gap_cm-1": 0, "zero_point_energy_meV_per_atom": 39.7, "vibrational_free_energy_meV_per_atom": {"50 K": 40, "100 K": 38, "200 K": 25, "298 K": 3, "600 K": -108, "1000 K": -314}, "vibrational_entropy_J_per_K_mol_atoms": {"50 K": 1.0, "100 K": 6.0, "200 K": 17.6, "298 K": 26.3, "600 K": 42.9, "1000 K": 55.5}, "isochoric_heat_capacity_J_per_K_mol_atoms": {"50 K": 3.1, "100 K": 12.2, "200 K": 20.4, "298 K": 22.8, "600 K": 24.4, "1000 K": 24.7}, "isochoric_specific_heat_at_298_K_J_per_g_K": 0.387, "mean_on_site_force_constant_N_per_m": {"Co": 168, "Ni": 167}, "rms_displacement_along_one_axis_at_298_K_Å": {"Co": 0.063, "Ni": 0.063}, "rms_displacement_along_one_axis_at_0_K_Å": {"Co": 0.038, "Ni": 0.038}}, "structure": {"cell": {"a": 6.967}, "sites": [["Co", "4a", 0, 0, 0], ["Ni", "4b", 0.5, 0.5, 0.5], ["Ni", "24d", 0, 0.25, 0.25]], "relaxed_in": "r²SCAN", "starting_structure": "a calculated one from the Alexandria database"}, "ground_state": {"method": "r²SCAN", "program": "dft", "energy_above_hull_meV_per_atom": 11, "magnetic_order": "ferromagnetic"}, "notes_on_the_results": {"notes": ["The zone's boundary is listed only where a wave doubles the cell. The softest mode there has 100% of its kinetic energy on Ni, and moves the atoms mostly across the wavevector. Ni moves furthest.", "The spectrum has no gap wider than 6 cm⁻¹.", "The forces are those of its calculated ferromagnetic order at 0 K."]}, "run_times": {"this_property": ["r²SCAN single point (8 atoms, 1,024 k-points, spin-polarised): 50 s on 4 vCPUs (Intel Xeon).", "r²SCAN single point, 19 runs (spin-polarised): from 65 s (8 atoms, 1,024 k-points) to 23 min (32 atoms, 256 k-points) on 16 vCPUs, summing to 2.2 h.", "phonopy, phonon spectrum and thermal properties from given force constants (8 atoms): 2 s on 4 vCPUs (Intel Xeon).", "phonopy, phonon density of states from given force constants (8 atoms): 2 s on 4 vCPUs (Intel Xeon).", "phonopy, phonon dispersion from given force constants (8 atoms): 1 s on 4 vCPUs (Intel Xeon).", "Together these used 36 vCPU-hours."]}}